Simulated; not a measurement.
{"formula": "Co4PtAl5", "space_group": "P4/mmm", "property": "electric field gradients and quadrupole couplings", "method": {"name": "r²SCAN", "program": "dft", "known_error": "These runs use the DFT code's usual PAW data, as the ground state did."}, "notes": ["The gradients are for atoms at rest. Vzz is the tensor's principal value of largest size. A coupling is the size of eQVzz/h, for the isotope's tabulated quadrupole moment Q (Stone, IAEA, INDC(NDS)-0833, 2021). A site's number counts its element's sites in the structure's order.", "Spin–orbit coupling is left out, which can move the gradients at and beside Pt. In our tests it moved some heavy elements' by next to nothing, and Bi's in Bi₂Se₃ by over half.", "We haven't compared a gradient at Pt with measurement, so the known error doesn't cover it.", "The gradients are those of the magnetic state, whose order, uneven filling of the orbitals or slight distortion can give a site a gradient or an asymmetry that the structure's symmetry forbids. Where it makes a site's atoms differ, the largest is given. An NQR line leaves out the hyperfine field of that order, which would split it.", "The remaining notes are on the crystal's structure and ground state.", "r²SCAN puts the magnetic metals Cr, Fe and Co too low in energy beside many of their compounds, so one that has been made can seem unstable, most of all where that element is among its competing phases.", "r²SCAN can give a metal moments that are too large, or that the real one lacks, and can choose the wrong order."], "caution": "The crystal's structure or ground state is in some doubt; see the notes after the results.", "structure": {"cell": {"a": 2.873, "c": 14.592}, "sites": [["Co", "2g", 0, 0, 0.2081], ["Co", "2g", 0, 0, 0.4033], ["Pt", "1a", 0, 0, 0], ["Al", "1d", 0.5, 0.5, 0.5], ["Al", "2h", 0.5, 0.5, 0.1159], ["Al", "2h", 0.5, 0.5, 0.3077]], "relaxed_in": "r²SCAN", "starting_structure": "a calculated one from the Alexandria database"}, "values": {"sites": {"Co1": {"Vzz_1e21_V_per_m2": -1.99, "asymmetry": 0.62, "isotope": "59Co", "quadrupole_coupling_size_MHz": 20.2, "highest_NQR_line_MHz": 4.16}, "Co2": {"Vzz_1e21_V_per_m2": 1.13, "asymmetry": 0.01, "isotope": "59Co", "quadrupole_coupling_size_MHz": 11.4, "highest_NQR_line_MHz": 2.45}, "Pt": {"Vzz_1e21_V_per_m2": -2.1, "asymmetry": 0.36, "Vzz_axis": "at right angles to c (towards a neighbouring Pt)"}, "Al1": {"Vzz_1e21_V_per_m2": 0.18, "asymmetry": 0.25, "isotope": "27Al", "quadrupole_coupling_size_MHz": 0.632, "highest_NQR_line_MHz": 0.187}, "Al2": {"Vzz_1e21_V_per_m2": -0.16, "asymmetry": 0.63, "isotope": "27Al", "quadrupole_coupling_size_MHz": 0.584, "highest_NQR_line_MHz": 0.164}, "Al3": {"Vzz_1e21_V_per_m2": 0.15, "asymmetry": 0.21, "isotope": "27Al", "quadrupole_coupling_size_MHz": 0.532, "highest_NQR_line_MHz": 0.158}}}, "ground_state": {"method": "r²SCAN", "program": "dft", "energy_above_hull_meV_per_atom": 29, "magnetic_order": "antiferromagnetic"}, "notes_on_the_results": {"notes": ["By Löwdin's projections in the DFT code, Pt's d orbitals hold 9.05 electrons, and dxy + dx²−y² − (dxz + dyz)/2 − dz² is +0.03, with z along the axis of Vzz. These counts move charge from anions to cations, so they compare only between sites with like neighbours, and to about 0.03 electron. A positive imbalance makes Vzz more positive, but uneven p orbitals, which aren't counted, often outweigh it.", "The gradient at Pt is what is left of large parts that cancel.", "At Co1, Co2, Al1, Al2 and Al3, a coarser mesh of k-points may change the gradient by up to a quarter, or by 0.04 × 10²¹ V/m² where it is small.", "The remaining notes are on the crystal's structure and ground state.", "In its magnetic order, a distortion strains the crystal by up to 1.7%, which is averaged out in the structure that is given."]}, "run_times": {"this_property": ["r²SCAN single point with electric field gradients (20 atoms, 768 k-points, spin-polarised): 64 s on 16 vCPUs (Intel Xeon).", "r²SCAN single point with electric field gradients on a coarser k-mesh as a check (20 atoms, 420 k-points, spin-polarised): 57 s on 16 vCPUs (Intel Xeon).", "r²SCAN single point (20 atoms, 392 k-points, spin-polarised): 94 s on 16 vCPUs (AMD EPYC).", "Together these used 57 vCPU-minutes."]}}